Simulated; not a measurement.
{"formula": "Y2NpO6", "space_group": "Immm", "property": "orbital make-up of the electronic states", "method": {"name": "r²SCAN+U (U = 1 eV on Np), with Löwdin's projections of the states", "program": "dft", "known_error": "We haven't tested it with a U on an f shell, and without a U another choice of orbitals often changes a share by 10 to 60% of itself, and typically moves a centre by 0.1 eV, or by 0.3 for an early metal's d and 0.7 for a metal's p."}, "notes": ["The DFT code projects the states on free atoms' orbitals, made orthogonal by Löwdin's method, and our own script averages over energy, so counts and shares are approximate.", "A shell's centre is the mean energy of the middle 80% of its filled states, over all its element's atoms, and its marks are the means around their 10% and 90% points. Its count includes its share of the bonds, so a formally empty shell has one too.", "What a shell has below the lowest energy that is counted, as in the 2s bands of N, O and F, is left out, so its count can be short.", "Energies are from the valence-band top, and states are counted down to −12 eV. A shell may have gaps between its marks, so its centre is a mean and needn't be a level. Weight in a distant band can pull a mark far out, and the centre too.", "The U lowers the filled states of the shell that it acts on and raises the empty ones, so these figures depend on its size.", "In reality the 5f states of Np are much changed by spin–orbit coupling and by correlation, which are left out, so their figures are only a rough guide.", "The shares of the highest filled and the lowest empty state are means over any states that are degenerate with them. Those within 0.3 eV can differ, since a flatter band nearby can outweigh that state.", "The rest of the states lies in shells that aren't named, such as most elements' outer s, or in no orbital, as between the atoms. Most metals' empty p shells aren't projected on, so their neighbours' counts and shares take in part of that weight.", "The d shells of Y and Np are wide enough to take in part of the neighbours' states, so their weight in the filled states can be too high.", "The remaining notes are on the crystal's structure and ground state.", "The ground state's moments on neptunium are the spins alone, without the orbital moments that spin–orbit coupling brings. The real moments on neptunium, and their order, may be quite different, or they may vanish.", "With spin–orbit coupling a gap in r²SCAN+U is usually too narrow, so it needn't be nearer the real one than the gap without.", "r²SCAN+U can choose the wrong magnetic order, or give one to a crystal that really has none."], "caution": "The crystal's structure or ground state is in some doubt; see the notes after the results.", "structure": {"cell": {"a": 3.885, "b": 5.302, "c": 10.911}, "sites": [["Y", "4i", 0, 0, 0.3364], ["Np", "2a", 0, 0, 0], ["O", "4h", 0, 0.2685, 0.5], ["O", "8l", 0, 0.2418, 0.1555]], "relaxed_in": "r²SCAN+U (U = 1 eV on Np)", "starting_structure": "a calculated one, made by putting other elements into a structure from the Materials Project or the Crystallography Open Database and relaxing it with the learned potential PET-OMat"}, "values": {"filled_shells": {"Y 4d": {"electrons_per_atom": 1.1, "centre_eV": -3.24, "lower_mark_eV": -4.6, "upper_mark_eV": -1.4}, "Np 6d": {"electrons_per_atom": 1.5, "centre_eV": -4.06, "lower_mark_eV": -4.8, "upper_mark_eV": -2.4}, "Np 5f": {"electrons_per_atom": 3.5, "centre_eV": -1.94, "lower_mark_eV": -3.6, "upper_mark_eV": -0.4}, "O 2p": {"electrons_per_atom": 4.7, "centre_eV": -2.59, "lower_mark_eV": -4.4, "upper_mark_eV": -1.0}}, "shares_within_0.3_eV_of_the_valence_band_top_percent": {"Np 5f": 73, "O 2p": 24, "Y 4d": 1, "the rest": 2}, "shares_within_0.3_eV_of_the_conduction_band_bottom_percent": {"Np 5f": 75, "O 2p": 21, "Y 4d": 1, "the rest": 2}, "shares_of_the_highest_filled_state_percent": {"Np 5f": 73, "O 2p": 24, "Y 4d": 1, "the rest": 2}, "shares_of_the_lowest_empty_state_percent": {"Np 5f": 76, "O 2p": 19, "Y 4d": 1, "Np 6d": 1, "the rest": 3}}, "ground_state": {"method": "r²SCAN+U", "program": "dft", "energy_above_hull_meV_per_atom": 8, "magnetic_order": "antiferromagnetic", "kind_of_order_is_decided_in_this_method": false}, "notes_on_the_results": {"notes": ["The remaining notes are on the crystal's structure and ground state.", "The magnetic order is undecided, since the lowest states are too close to rank with confidence.", "The gap depends on the order: in r²SCAN+U and on the same k-points, another state, with a net moment of 1.0 μB per formula unit, has a gap that is 0.10 eV narrower.", "The electrons with a U may settle in several states, and this is the lowest that a search found in this cell."]}, "run_times": {"this_property": ["r²SCAN+U single point with density of states (18 atoms, 7×7×7 k-mesh, 15×15×15 k-mesh for the density of states, spin-polarised): 4.3 min on 16 vCPUs (Intel Xeon)."]}}